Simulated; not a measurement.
{"formula": "HfCrGe", "space_group": "Pnma", "property": "orbital make-up of the electronic states", "method": {"name": "r²SCAN, with Löwdin's projections of the states", "program": "our DFT code", "known_error": "In our tests on 61 crystals, our DFT code and VASP agreed within 0.05 eV on a centre and 1 point on a share nine times in ten, but another choice of orbitals often changes a share by 10 to 60% of itself, and typically moves a centre by 0.1 eV, or by 0.3 for an early metal's d and 0.7 for a metal's p."}, "notes": ["Our DFT code projects the states on free atoms' orbitals, made orthogonal by Löwdin's method, and our own script averages over energy, so counts and shares are approximate.", "A shell's centre is the mean energy of the middle 80% of its filled states, over all its element's atoms, and its marks are the means around their 10% and 90% points. Its count includes its share of the bonds, so a formally empty shell has one too.", "Energies are from the Fermi level, and states are counted down to −17 eV. A shell may have gaps between its marks, so its centre is a mean and needn't be a level. Weight in a distant band can pull a mark far out, and the centre too.", "Densities of states are of both spins, and are converged to about 5%, except beside narrow peaks and in dips. Those at the Fermi level are averaged over about 0.1 eV, so beside a steep edge they take in its tail.", "The rest of the states lies in shells that aren't named, such as most elements' outer s, or in no orbital, as between the atoms. Most metals' empty p shells aren't projected on, so their neighbours' counts and shares take in part of that weight.", "These states are calculated without spin–orbit coupling, which would split Hf 5d.", "The remaining notes are on the crystal's structure and ground state.", "r²SCAN puts the magnetic metals Cr, Fe and Co too low in energy beside many of their compounds, so one that has been made can seem unstable, most of all where that element is among its competing phases.", "r²SCAN can give a metal moments that are too large, or that the real one lacks, and can choose the wrong order.", "r²SCAN's large moments on Cr made several metals' volumes over 5% too large in our tests."], "caution": "The crystal's structure or ground state is in some doubt; see the notes after the results.", "structure": {"cell": {"a": 6.71, "b": 3.737, "c": 7.973}, "sites": [["Hf", "4c", 0.036, 0.25, 0.1695], ["Cr", "4c", 0.1304, 0.25, 0.5581], ["Ge", "4c", 0.2587, 0.25, 0.8621]], "relaxed_in": "r²SCAN", "starting_structure": "a calculated one from the Alexandria database"}, "values": {"filled_shells": {"Hf 5d": {"electrons_per_atom": 3.1, "centre_eV": -2.28, "lower_mark_eV": -6.7, "upper_mark_eV": -0.4}, "Cr 3d": {"electrons_per_atom": 5.0, "centre_eV": -1.99, "lower_mark_eV": -4.0, "upper_mark_eV": -0.6}, "Ge 4s": {"electrons_per_atom": 1.3, "centre_eV": -9.48, "lower_mark_eV": -10.5, "upper_mark_eV": -6.4}, "Ge 4p": {"electrons_per_atom": 3.2, "centre_eV": -3.36, "lower_mark_eV": -5.4, "upper_mark_eV": -1.3}}, "states_at_the_fermi_level_per_eV_per_atom": 0.55, "mean_states_per_eV_per_atom_in_ranges_from_the_fermi_level": {"−1.5 to 0 eV": 0.78, "−0.3 to 0 eV": 0.57, "0 to 0.3 eV": 0.49, "0 to 1.5 eV": 0.59}, "shares_at_the_fermi_level_percent": {"Hf 5d": 44, "Cr 3d": 40, "Ge 4p": 10, "Ge 4s": 1, "the rest": 6}, "states_at_the_fermi_level_per_eV_per_atom_of_its_element": {"Hf 5d": 0.72, "Cr 3d": 0.66, "Ge 4s": 0.013, "Ge 4p": 0.16}}, "ground_state": {"method": "r²SCAN", "program": "our DFT code", "energy_above_hull_meV_per_atom": 12, "magnetic_order": "antiferromagnetic"}, "notes_on_the_results": {"notes": ["Within 1.5 eV of the Fermi level the density of states, per eV and atom and averaged over about 0.1 eV, is highest (1.45) at −1.40 eV. It stays above half of that from −2.18 to −1.18 eV, which reaches beyond those 1.5 eV. Within 1.5 eV of the Fermi level it is lowest (0.31) at +0.75 eV.", "The remaining notes are on the crystal's structure and ground state.", "The crystal lies 12 meV per atom above another structure of this formula, one from our own calculations in space group I4/mmm."]}, "run_times": {"this_property": ["Our DFT code, r²SCAN single point with density of states (12 atoms, 300 k-points, 1,620-point k-mesh for the density of states, spin-polarised): 2.2 min on 16 vCPUs (AMD EPYC)."]}}